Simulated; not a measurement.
{"formula": "MgHgI3", "space_group": "C2/m", "property": "relaxed structure and formation energy", "method": {"name": "r²SCAN+rVV10", "program": "our DFT code"}, "notes": ["The values with spin–orbit coupling rest on a further run, with no atom moved. All the others leave it out. In our tests on six compounds, our DFT code and VASP differed by 0.01 eV per atom on average in the coupling's effect on the formation energy.", "The hull is built from a list of measured and predicted phases of these elements, in the same method. Most of those were relaxed by a learned potential and then loosely by DFT, which in a few left the potential's cell as it was.", "A label such as I1 counts that element's sites, in the structure's order.", "The formation energy is relative to hcp Mg, solid Hg and solid I₂.", "Our list of phases has no other structure of this formula, so none was compared.", "The gap of a halide in r²SCAN+rVV10 is typically 25 to 35% too narrow, by our tests.", "With spin–orbit coupling a gap in r²SCAN+rVV10 is usually too narrow, so it needn't be nearer the real one than the gap without."], "caution": "Some of these results are doubtful; see the notes after them.", "values": {"formation_energy_eV_per_atom": -0.785, "energy_above_hull_meV_per_atom": 66, "cohesive_energy_eV_per_atom": 2.17, "band_gap_eV": 1.88, "gap_is_direct": false, "least_direct_gap_eV": 1.95, "density_g_per_cm3": 5.36, "volume_Å3_per_atom": 37.56, "magnetic_order": "none", "formation_energy_with_spin_orbit_eV_per_atom": -0.772, "band_gap_with_spin_orbit_eV": 1.74, "least_direct_gap_with_spin_orbit_eV": 1.8, "dimensions_of_bonding": 3, "is_polar": false, "nearest_neighbours_Å": {"Hg–Hg": 2.62, "Mg–I": 2.84, "Hg–I": 2.92}, "neighbours": {"Mg": "6 I at 2.84 to 3.08 Å [MgI₆ octahedron, angles 85 to 94°]", "Hg": "1 Hg at 2.62 Å and 3 I (2 at 2.92 and 1 at 3.19 Å) [HgI₃, with angles of 91 and 96°]", "I1": "2 Hg at 2.92 Å and 1 Mg at 3.08 Å", "I2": "3 Mg (1 at 2.92 and 2 at 2.93 Å)", "I3": "2 Mg at 2.84 Å (94° apart) and 1 Hg at 3.19 Å"}, "lowest_mixture_of_other_formulas": [{"formula": "MgI2", "space_group": "P-3m1", "share_of_atoms": 0.6, "formation_energy_eV_per_atom": -1.223, "structure_is_from": "the Materials Project"}, {"formula": "HgI", "space_group": "I4/mmm", "share_of_atoms": 0.4, "formation_energy_eV_per_atom": -0.295, "structure_is_from": "the Materials Project"}], "energy_above_that_mixture_meV_per_atom": 66}, "structure": {"cell": {"a": 20.397, "b": 4.177, "c": 9.228, "beta": 107.2}, "sites": [["Mg", "4i", 0.171, 0, 0.5465], ["Hg", "4i", 0.4623, 0, 0.0927], ["I", "4i", 0.1221, 0, 0.8324], ["I", "4i", 0.2328, 0, 0.298], ["I", "4i", 0.4221, 0, 0.5861]], "relaxed_in": "r²SCAN+rVV10", "before_relaxation": {"source": "a calculated one from the Alexandria database", "space_group": "C2/m", "cell": {"a": 21.266, "b": 4.163, "c": 11.086, "beta": 101.09}, "sites": [["Mg", "4i", 0.1688, 0, 0.4628], ["Hg", "4i", 0.4384, 0, 0.0086], ["I", "4i", 0.1525, 0, 0.9668], ["I", "4i", 0.2779, 0, 0.3505], ["I", "4i", 0.4118, 0, 0.6496]]}}, "notes_on_the_results": {"notes": ["DFT reaches this structure both by itself and after a learned potential has taken the relaxation's first steps. No distortion of lower symmetry was looked for, except any that an order of spins or orbitals brings, so the crystal may be unstable against one.", "The crystal's relaxation moved far from the starting structure.", "Through its 6 I, Mg shares edges with 4 Mg, and corners with 4 Hg. Through its 3 I, Hg shares corners with 4 Mg and 2 Hg (Hg–I–Hg 91°).", "The crystal's strongest bonds, judged by their lengths, formed chains before its relaxation, and now form a three-dimensional network. A bond that joins them, Mg–I, has shortened from 5.66 to 3.08 Å.", "No moments survive from a start with parallel spins.", "The band gap is indirect, from the zone-boundary point k = (0, 0, 0.5) to the zone-boundary point k = (1, 0, −0.5). The least direct gap lies at the zone-boundary point k = (0, 0, 0.5). Here k is in the reciprocal axes of the conventional cell."], "on_the_method": {"known_error": "On compounds with a large volume per atom in our tests, it missed measured formation enthalpies by 0.06 eV per atom and volumes by 1.7% on average. Its competing phases and elements may have used any of our builds. Put on one zero, their energies agreed within 0.13 meV per atom in nine of ten, but about one magnetic run in fifty ended in another state."}}, "run_times": {"relaxation_and_ground_state": ["The learned potential PET-MAD, first guess at the structure, which DFT may not use (10 atoms): 18 s on 4 vCPUs (AMD EPYC).", "Our DFT code, r²SCAN+rVV10 single point, 3 runs (10 atoms): from 8 s (25 k-points) to 26 s (24 k-points, spin-polarised) on 4 vCPUs (Intel Xeon), summing to 54 s.", "Our DFT code, r²SCAN+rVV10 relaxation, 4 runs (10 atoms): from 5 s (24 k-points, 2 steps) to 20 s (24 k-points, 13 steps) on 16 vCPUs (Intel Xeon), summing to 43 s.", "Our DFT code, r²SCAN+rVV10 relaxation (10 atoms, 15 k-points, 13 steps): 31 s on 4 vCPUs (Intel Xeon).", "Our DFT code, r²SCAN+rVV10 single point with band energies (10 atoms, 24 k-points, bands at 65 k-points): 14 s on 16 vCPUs (Intel Xeon).", "Our DFT code, r²SCAN+rVV10 single point with band energies (10 atoms, 24 k-points, bands at 10 k-points): 11 s on 4 vCPUs (Intel Xeon).", "Our DFT code, r²SCAN+rVV10+SOC single point with band energies, 2 runs (10 atoms, 25 k-points): 30 s (with a search for the band edges over many further k-points) and 73 s (bands at 11 k-points) on 16 vCPUs (Intel Xeon).", "Together these used 50 vCPU-minutes."]}}